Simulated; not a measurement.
{"compound": "Al(hmds)2(C7H13N)H", "formula": "C19H50AlN3Si4", "g_per_mol": 460.0, "ligands_with_charges_guessed_from_their_bond_lengths": {"hmds": "C[Si](C)(C)[N-][Si](C)(C)C, bound by 1 N in the start", "C7H13N": "C1CN2CCC1CC2, bound by 1 N in the start", "H": "[H-], bound by 1 H in the start"}, "crystal": "This packing is hypothetical. The start is the measured structure of Ga(hmds)2(C7H13N)H (at 173 K, Bing Luo et al., 2000, doi:10.1021/ic9910110; COD 4320868), with its Ga replaced by Al. A real crystal of the compound, if there is one, may pack or join in another way, which would probably make it less volatile. As it's used here, it's in P-1 and is made of molecules, with 2 C19H50AlN3Si4 in a primitive cell.", "method": "Plane-wave PAW DFT in VASP 6.6.1, at 520 eV, without spin–orbit coupling. rev-vdW-DF2 relaxed the crystal, with its cell and in its starting symmetry unless a mode at Γ proved clearly unstable, and the free molecule. r²SCAN-D4, r²SCAN+rVV10 and, in all but the dearest crystals, PBE0-D4 are single points on those structures. The compound is taken to stay this crystal and to evaporate whole: melting, other crystal forms, the loss of a ligand and decomposition weren't calculated, so a value doesn't show that it can be sublimed. Each molecule is in a cube that keeps it over 9 Å from its images, with a dipole correction. The crystal's k-mesh is 2×2×2 for its energies, in a primitive cell of 10.8×11.2×11.9 Å, and repeats over at least 10.5 Å for its relaxation. PBE0's exact exchange is cut off at 7 Å in both phases. No larger or smaller molecule was tried in the vapour. Every method shares rev-vdW-DF2's harmonic vibrations. The crystal has no thermal expansion or disorder, which overstates the entropy of sublimation and the pressure. The gas is ideal, with one conformer and any mirror image. Above its melting point the real pressure is the liquid's, which is lower. The vibrations come from finite differences, of 0.007 Å in the gas and 0.007 Å in the crystal, in a cell of 154 atoms at one k-point, with Phonopy and no dipole–dipole correction. Imaginary modes count as real, and none as under 8 cm⁻¹. By our own approximation, each group that can turn has a weak further spring, so that its entropy tends to a free rotor's and doesn't grow without limit.", "known_errors": ["In a check against measurements, rev-vdW-DF2 met our marks for enthalpies and temperatures, but missed our mark for changes between like compounds. They're mostly halides, carbonyls, cyclopentadienyls and β-diketonates, with no amide or alkoxide. Some vibrations, single points and gases' shapes were redone after its first scores.", "On 69 measured crystals the enthalpy's mean error was 13% in rev-vdW-DF2, 13% in r²SCAN-D4, 19% in r²SCAN+rVV10 and 11% in PBE0-D4, with biases of +8%, +3%, +17% and +3%. Part of that is the measurements', as two of one compound differ by 13% on average, in the 39 that have several. In rev-vdW-DF2 the change between 92 like pairs was off by 14 kJ/mol (81% of its mean size), with the right sign in 40 of the 53 changes of 10 kJ/mol or more.", "On 29, the kelvins at which a measured pressure is reached were off by 8%, 12%, 8% and 12%, in that order of methods, and the pressures by a mean 1.0, 1.6, 1.0 and 1.7 powers of ten. For the 16 metal-organics, hypothetical packings included, log10 of the calculated pressure over the measured one averaged +1.2, +1.9, +0.1 and +2.4, and 9 M(acac)3's entropies of sublimation were 12 to 20% too high, which r²SCAN+rVV10's high enthalpies offset.", "Hypothetical packings were off by 24% in 25 enthalpies and 15% in 6 temperatures, in rev-vdW-DF2. The worst temperature, ZrBr4's, was off by -44%.", "A second DFT program, our DFT code, repeated 44 early crystals' static energies on the same structures. It differed by a mean 1.5% in r²SCAN+rVV10, but was always lower in rev-vdW-DF2: by 4 to 7% for compounds with carbon, and by up to 18% for halides.", "In small crystals, 680 eV (six tested) or finer grids (five) moved the static energies by 0.6% at most. Another 3 Å on the least vacuum and the mesh's least repeat (eleven) moved them by up to 0.3%, or 2% in SbI3. A larger cell for the vibrations moved six crystals' entropies by up to 1.6%, and their lowest optical modes by up to 7%, but in 39 whose first cell had forces of over 0.04 eV/Å it moved the entropy by up to 6%, and in 17 of those a low mode by 10 to 58%. ", "For a random 30 early molecules of over 35 atoms, a longer search of the gas's shapes, from another seed, gained at most 0.6 kJ/mol (0.3% of the static energy). "], "spin": {"net_unpaired_electrons": "0", "about": "No other spin of the crystal's own molecule was calculated."}, "sublimation": [{"change": "Al(hmds)2(C7H13N)H, crystal → Al(hmds)2(C7H13N)H, gas", "static_energy_kJ_per_mol": {"rev-vdW-DF2": 149.1, "r²SCAN-D4": 129.5, "r²SCAN+rVV10": 146.7, "PBE0-D4": 125.9, "range": "23.2 kJ/mol, 17% of their mean size"}, "enthalpy_at_298_K_kJ_per_mol": {"rev-vdW-DF2": 146.5, "r²SCAN-D4": 127.0, "r²SCAN+rVV10": 144.2, "PBE0-D4": 123.4, "range": "23.1 kJ/mol, 17% of their mean size"}, "entropy_at_298_K_and_1_bar_J_per_mol_K": 229, "zero_point_change_kJ_per_mol": -0.9}], "vapour_pressure_over_the_crystal": {"°C": [25, 200, 250, 300], "log10_Pa": {"r²SCAN-D4": [-5.3, 2.9, 4.2, 5.3], "r²SCAN+rVV10": [-8.3, 1.0, 2.5, 3.7], "PBE0-D4": [-4.7, 3.3, 4.5, 5.6]}, "K_at_which_it_is_133_Pa_(1_Torr)": {"rev-vdW-DF2": 519, "r²SCAN-D4": 449, "r²SCAN+rVV10": 511, "PBE0-D4": 436, "range": "83 K, 17% of their mean size"}}, "parts_of_the_first_static_energy_kJ_per_mol": {"parting_the_rigid_molecules_in_rev-vdW-DF2": 155.1, "their_relaxing_in_the_gas_in_rev-vdW-DF2": -6.1, "the_D4_term_of_r²SCAN-D4": 91.2, "the_D4_term_of_PBE0-D4": 137.9}, "in_rev-vdW-DF2": {"mean_bonds_Å": {"relaxed_crystal": {"Al–N": 1.928}, "gas": {"Al–N": 1.931}}, "crystal": {"density_g_per_cm3": 1.085, "short_contacts_between_molecules_Å": {"H···H": 2.08, "C···H": 2.71, "C···C": 3.58}, "lowest_optical_modes_at_Γ_cm-1": "23 28 33 36 38 42 44 46 47 49 50 56", "space_group": "P-1", "hall_symbol": "-P 1", "cell_Å_and_degrees": [10.811, 11.199, 11.865, 79.846, 84.831, 87.608], "fractional_sites": "Si 0.2968 0.9637 0.7640; Si 0.2147 0.7740 0.9609; Si 0.2835 0.5569 0.6658; Si 0.1959 0.7143 0.4570; Al 0.1287 0.7978 0.6923; N 0.2133 0.8294 0.8144; N 0.1921 0.6809 0.6070; N 0.9465 0.7569 0.7394; C 0.7621 0.8075 0.8681; C 0.7806 0.6044 0.8104; C 0.7347 0.7873 0.6662; C 0.7101 0.7270 0.7924; C 0.8952 0.8416 0.8187; C 0.9217 0.6278 0.7936; C 0.8762 0.7841 0.6332; C 0.3671 0.9710 0.6113; C 0.4396 0.9751 0.8429; C 0.1958 0.1042 0.7721; C 0.3649 0.6898 0.9998; C 0.0868 0.6673 0.0300; C 0.1881 0.8998 0.0488; C 0.2974 0.4300 0.5786; C 0.2198 0.4794 0.8124; C 0.4442 0.6070 0.6823; C 0.1325 0.8691 0.3970; C 0.3599 0.7136 0.3852; C 0.1010 0.6062 0.3967; H 0.7614 0.7586 0.9577; H 0.7043 0.8906 0.8694; H 0.7541 0.5484 0.7492; H 0.7560 0.5542 0.8975; H 0.6976 0.8817 0.6541; H 0.6868 0.7396 0.6096; H 0.6101 0.7139 0.8151; H 0.8982 0.9333 0.7669; H 0.9592 0.8392 0.8859; H 0.9636 0.6110 0.8759; H 0.9714 0.5703 0.7373; H 0.9038 0.7123 0.5826; H 0.9086 0.8710 0.5834; H 0.4206 0.8870 0.6007; H 0.2983 0.9871 0.5472; H 0.4328 0.0463 0.5916; H 0.5090 0.9046 0.8249; H 0.4251 0.9691 0.9366; H 0.4810 0.0639 0.8072; H 0.1572 0.1079 0.8608; H 0.1172 0.1064 0.7186; H 0.2495 0.1870 0.7408; H 0.3598 0.6536 0.0930; H 0.3837 0.6124 0.9541; H 0.4456 0.7491 0.9795; H 0.9931 0.7098 0.0272; H 0.1045 0.6455 0.1217; H 0.0852 0.5804 0.9994; H 0.0891 0.9288 0.0533; H 0.2432 0.9806 0.0163; H 0.2116 0.8653 0.1376; H 0.2072 0.3867 0.5810; H 0.3625 0.3601 0.6191; H 0.3329 0.4567 0.4883; H 0.1305 0.4363 0.8102; H 0.2080 0.5411 0.8752; H 0.2871 0.4070 0.8444; H 0.4925 0.6447 0.5987; H 0.5022 0.5317 0.7246; H 0.4365 0.6788 0.7356; H 0.0369 0.8903 0.4287; H 0.1336 0.8726 0.3033; H 0.1919 0.9414 0.4117; H 0.4143 0.7837 0.4117; H 0.3569 0.7366 0.2909; H 0.4114 0.6266 0.4039; H 0.0025 0.6113 0.4295; H 0.1327 0.5109 0.4172; H 0.1050 0.6325 0.3023; H 0.0986 0.9270 0.6163"}, "gas": {"Al(hmds)2(C7H13N)H": {"search": "The learned potential OrbMol-v2 relaxed 40 shaken starts, with any groups turned, and no other isomer tried. DFT relaxed the shape that it has in the crystal's start, and the potential's lowest. They ended within 0.3 kJ/mol.", "ligand_atoms_at_bonding_distance": "Al has 1 H and 3 N", "dipole_D": 5.83, "symmetry_within_0.3_Å": {"symmetry_number": 1, "is_chiral": true}, "lowest_modes_cm-1": "37 39 47 51 58 64 75 83 86 96 103 106", "structure_Å": "Si 0.275 0.399 3.011; Si -0.687 -2.215 1.991; Si 2.359 -0.691 -1.036; Si 1.843 2.217 -1.532; Al -0.243 0.583 0.151; N -0.222 -0.576 1.616; N 1.262 0.673 -0.937; N -1.818 0.238 -1.137; C -4.260 -0.318 -1.223; C -2.781 -0.977 -3.116; C -3.335 1.419 -2.751; C -3.891 -0.010 -2.682; C -3.071 0.082 -0.324; C -1.648 -0.925 -2.064; C -1.990 1.464 -1.989; C 1.501 1.758 2.535; C 1.216 -0.579 4.330; C -1.202 1.239 3.828; C 0.790 -3.348 2.319; C -1.692 -3.165 0.685; C -1.849 -2.285 3.485; C 3.546 -0.619 -2.507; C 1.447 -2.319 -1.311; C 3.398 -0.883 0.526; C 0.795 3.707 -1.036; C 3.566 2.628 -0.871; C 1.882 2.266 -3.424; H -4.487 -1.393 -1.114; H -5.163 0.236 -0.921; H -2.404 -0.693 -4.112; H -3.173 -2.003 -3.196; H -4.056 2.126 -2.308; H -3.183 1.726 -3.798; H -4.773 -0.115 -3.334; H -3.234 1.053 0.169; H -2.878 -0.652 0.469; H -1.630 -1.832 -1.450; H -0.658 -0.812 -2.529; H -1.128 1.491 -2.674; H -1.920 2.334 -1.323; H 2.368 1.362 1.985; H 1.051 2.565 1.941; H 1.877 2.204 3.472; H 2.176 -0.952 3.939; H 0.673 -1.427 4.769; H 1.448 0.123 5.150; H -1.931 0.515 4.223; H -1.720 1.880 3.097; H -0.873 1.878 4.665; H 0.435 -4.374 2.517; H 1.461 -3.391 1.447; H 1.390 -3.030 3.183; H -2.658 -2.708 0.422; H -1.926 -4.132 1.163; H -1.149 -3.404 -0.241; H -2.790 -1.752 3.266; H -1.434 -1.854 4.407; H -2.106 -3.336 3.698; H 3.001 -0.658 -3.464; H 4.184 -1.519 -2.458; H 4.212 0.254 -2.531; H 1.026 -2.382 -2.328; H 0.637 -2.488 -0.591; H 2.161 -3.153 -1.200; H 4.011 0.012 0.721; H 4.080 -1.745 0.435; H 2.755 -1.052 1.404; H -0.215 3.708 -1.470; H 1.317 4.599 -1.424; H 0.691 3.823 0.051; H 3.523 2.786 0.220; H 3.924 3.566 -1.327; H 4.323 1.855 -1.066; H 0.895 2.012 -3.846; H 2.616 1.575 -3.861; H 2.133 3.283 -3.768; H -0.837 1.996 0.627"}}}, "run_times": ["r²SCAN single point on a molecule, to choose its spin, in VASP (77 atoms): 45 s on 32 vCPUs (AMD EPYC).", "rev-vdW-DF2 relaxation of a crystal and its cell in VASP (154 atoms): 739 s on 16 vCPUs (AMD EPYC).", "rev-vdW-DF2 force constants of a crystal by finite differences in VASP, 4 runs (154 atoms): 3,619 to 5,697 s each on 16 vCPUs (AMD EPYC, Intel Xeon).", "phonons and free energies from the force constants, in Phonopy (154 atoms): 7 s on 4 vCPUs (Intel Xeon).", "single points on a crystal, up to r²SCAN+rVV10, in VASP (154 atoms): 760 s on 16 vCPUs (Intel Xeon).", "single points on a crystal, up to PBE0, in VASP (154 atoms): 4,807 s on 32 vCPUs (AMD EPYC).", "rev-vdW-DF2 single point on a molecule in its crystal's shape, in VASP (77 atoms): 126 s on 32 vCPUs (Intel Xeon).", "a search of a molecule's shapes, with the learned potential OrbMol-v2 (77 atoms): 238 s on 8 vCPUs (Intel Xeon).", "rev-vdW-DF2 relaxation of a molecule in VASP, 2 runs (77 atoms): 550 to 628 s each on 32 vCPUs (AMD EPYC, Intel Xeon).", "rev-vdW-DF2 force constants of a molecule by finite differences in VASP, 20 runs (77 atoms): 987 to 2,585 s each on 32 vCPUs (AMD EPYC, Intel Xeon).", "single points on a molecule, up to r²SCAN+rVV10, in VASP (77 atoms): 567 s on 32 vCPUs (AMD EPYC).", "single points on a molecule, up to PBE0, in VASP (77 atoms): 466 s on 32 vCPUs (AMD EPYC)."]}